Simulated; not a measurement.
{"formula": "YSiTe3", "space_group": "P-31m", "property": "electronic permittivity and Born charges", "method": {"name": "HSE06 perturbation theory, with the ions held, on the structure from r²SCAN+rVV10", "program": "dft", "known_error": "In our tests of HSE06 on 19 crystals without moments, the electronic permittivity was typically 2% from the measured one, and at worst 35% too low."}, "notes": ["The indices and the reflectance, at normal incidence, hold well below the gap and above the vibrations, and the polarisability is by Clausius and Mossotti's relation. A single permittivity is a mean over directions, and the single index and the reflectance follow from the mean electronic permittivity. The principal indices are listed lowest first, and the birefringence is their spread.", "Tensors have x along a and y in the plane of a and b, and a Born tensor is that of the atom at its site's listed position, with a row for each direction of the field.", "The structure's stability wasn't tested in HSE06.", "The values leave out spin–orbit coupling.", "The remaining notes are on the crystal's structure and ground state.", "Without spin–orbit coupling, a narrow gap in r²SCAN+rVV10 of a compound of Sb, Te, Hg or Tl can be too wide as well as too narrow.", "With spin–orbit coupling a gap in r²SCAN+rVV10 is usually too narrow, so it needn't be nearer the real one than the gap without."], "caution": "Some of these results are doubtful; see the notes after them.", "structure": {"cell": {"a": 7.253, "c": 7.291}, "sites": [["Y", "2c", "1/3", "2/3", 0], ["Si", "2e", 0, 0, 0.1581], ["Te", "6k", 0.3307, 0, 0.2649]], "relaxed_in": "r²SCAN+rVV10", "starting_structure": "a guess, made by putting other elements into another crystal's structure, and relaxing or resizing it with learned potentials"}, "values": {"electronic_permittivity": 7.49, "refractive_index": 2.74, "principal_refractive_indices": [2.414, 2.885, 2.885], "birefringence": 0.472, "reflectance_below_the_gap": 0.216, "electronic_polarisability_Å3_per_formula_unit": 27.1, "electronic_permittivity_tensor": [[8.33, 0, 0], [0, 8.33, 0], [0, 0, 5.83]], "born_charges_e": [{"site": "Y", "mean": 3.14, "tensor": [[3.88, 0, 0], [0, 3.88, 0], [0, 0, 1.66]]}, {"site": "Si", "mean": 1.8, "tensor": [[2.47, 0, 0], [0, 2.47, 0], [0, 0, 0.48]]}, {"site": "Te", "mean": -1.65, "tensor": [[-2.26, 0, 0.5], [0, -1.97, 0], [0.1, 0, -0.71]]}]}, "ground_state": {"method": "r²SCAN+rVV10", "program": "dft", "energy_above_hull_meV_per_atom": 7, "magnetic_order": "none"}, "notes_on_the_results": {"notes": ["Where the gap without exact exchange is narrow or closed, as it is here, HSE06's electronic permittivity can be far off.", "The remaining notes are on the crystal's structure and ground state.", "The crystal lies 7 meV per atom above another structure of this formula, one from our own calculations in space group P-1."]}, "run_times": {"this_property": ["HSE06 single point (10 atoms, 3×3×3 k-mesh): 17 s on 16 vCPUs (Intel Xeon).", "HSE06 DFPT permittivity and Born charges with their ground state (10 atoms, 3×3×3 k-mesh, further k-points of its own for the field's response): 4.4 min on 32 vCPUs (Intel Xeon).", "Together these used 2.4 vCPU-hours."]}}